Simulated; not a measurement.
{"formula": "LaGa4Al", "space_group": "Cmcm", "property": "Bader charges", "method": {"name": "r²SCAN, with Bader's analysis of the density", "program": "our DFT code", "known_error": "In our tests on over 100 crystals, our DFT code's and VASP's mean charges of an element differed by 0.01 e in the median, and by about 0.3 e at most, in perchlorates, where our DFT code's match a calculation with all the electrons."}, "notes": ["Sites are numbered by element in the order of the structure's list, and are given only where an element's atoms differ by 0.05 e or more.", "A Bader charge is not an oxidation state: in a salt it's usually smaller, and in an alloy it also counts how the atoms share the space.", "Our own script averages the atoms' charges, and gives any maximum of the density on a bond between two like atoms of a non-metal or metalloid to those atoms.", "Electrons between the atoms, as in an electride, count as an atom's unless the density has a maximum there."], "structure": {"cell": {"a": 4.452, "b": 16.625, "c": 6.56}, "sites": [["La", "4c", 0, 0.3869, 0.25], ["Ga", "4a", 0, 0, 0], ["Ga", "4c", 0, 0.569, 0.25], ["Ga", "8f", 0, 0.1725, 0.0565], ["Al", "4c", 0, 0.7246, 0.25]], "relaxed_in": "r²SCAN", "starting_structure": "a calculated one from the Alexandria database"}, "values": {"mean_charges_e": {"La": 1.38, "Ga": -0.59, "Al": 0.99}, "charges_of_unlike_sites_e": {"Ga1": -0.31, "Ga2": -0.49, "Ga3": -0.78}, "mean_basin_volumes_Å3": {"La": 22.6, "Ga": 21.6, "Al": 12.4}}, "ground_state": {"method": "r²SCAN", "program": "our DFT code", "energy_above_hull_meV_per_atom": 119, "magnetic_order": "none"}, "run_times": {"this_property": ["Our DFT code, r²SCAN single point with Bader charges (12 atoms, 360 k-points): 59 s on 4 vCPUs (Intel Xeon)."]}}